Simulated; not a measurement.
{"formula": "TiO2", "space_group": "Pnma", "property": "spin–orbit splittings at the band edges", "method": {"name": "r²SCAN with spin–orbit coupling", "program": "dft", "known_error": "In our tests on 11 semiconductors with no atom heavier than tellurium, r²SCAN's split-off energies were typically 5% under the measured ones (in Carrier and Wei, arXiv:cond-mat/0403409), while its gaps are usually too narrow, and its spin splittings have had only one test against measurement (Sakano et al., arXiv:1205.3005)."}, "notes": ["The bands, and so the gap, were made self-consistent with spin–orbit coupling, with no atom moved.", "The crystal has an inversion, which with time reversal keeps every level twofold, so no band's spins are split.", "Coordinates of k are in the reciprocal axes of the conventional cell.", "The remaining notes are on the crystal's structure and ground state.", "A crystal with this formula and space group has been made, but this one began from another, predicted structure, and needn't have the same arrangement of atoms.", "In a wide-gap oxide of Ti, V, Nb, Ta, Mo or W, the gap in r²SCAN is typically 0 to 15% below the measured edge of absorption, by our tests."], "values": {"r²SCAN_gap_without_the_coupling_eV": 3.56, "r²SCAN_gap_with_the_coupling_eV": 3.56, "valence_top_at": "near k = (0, 0.33, 0)", "conduction_bottom_at": "Γ", "valence_spin_splitting_meV": 0, "valence_spin_splitting_coefficient_α_eV_Å": 0, "conduction_spin_splitting_meV": 0, "conduction_spin_splitting_coefficient_α_eV_Å": 0}, "measured": ["Measured on TiO2 (anatase, I41/amd): band gap 3.23 eV.", "Measured on TiO2 (phase not stated): band gap 3.0 eV (bulk)."], "structure": {"cell": {"a": 5.843, "b": 3.721, "c": 9.038}, "sites": [["Ti", "4c", -0.0081, 0.25, 0.1356], ["O", "4c", 0.2224, 0.25, 0.2753], ["O", "4c", 0.4646, 0.25, 0.5831]], "relaxed_in": "r²SCAN", "starting_structure": "a calculated one from the Materials Project"}, "ground_state": {"method": "r²SCAN", "program": "dft", "energy_above_hull_meV_per_atom": 67, "magnetic_order": "none"}, "notes_on_the_results": {"notes": ["Without the coupling, neither edge is a threefold level that lies clear of the other bands, so no split-off energy is given.", "The remaining notes are on the crystal's structure and ground state.", "The crystal lies 67 meV per atom above another structure of this formula, a measured one (COD 7206075) in space group I4_1/amd."]}, "run_times": {"this_property": ["r²SCAN+SOC single point with band energies (12 atoms, 48 k-points, with a search for the band edges over many further k-points): 12 s on 16 vCPUs (AMD EPYC)."]}}